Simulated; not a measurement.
{"formula": "Li4Pu3TiS8", "space_group": "C2/m", "property": "relaxed structure and formation energy", "method": {"name": "r²SCAN", "program": "dft", "known_error": "On compounds of Pa to Cm in our tests, with or without rVV10, it missed over 50 measured formation enthalpies by 0.07 to 0.08 eV per atom and 147 volumes by 2.2% on average."}, "notes": ["A learned potential took the relaxation's first steps, and DFT finished it. No distortion of lower symmetry was looked for, except any that an order of spins or orbitals brings, so the crystal may be unstable against one.", "In our tests the cohesive energies of 22 transition metals missed by 0.4 eV per atom on average, and a compound carries its elements' errors in proportion.", "In our tests the cohesive energies of Th to Cm missed by up to 1 eV per atom.", "The density takes Pu's mass number as 244.", "A label such as Li1 counts that element's sites, in the structure's order.", "A partly filled 5f shell has several states in r²SCAN, and a calculation can end in one that is up to 0.1 eV per atom above the lowest, with another gap and another ranking of the magnetic orders. An order of the 5f electrons can distort a crystal far more here than it really does: in our tests it strained a cubic one by 3.5%.", "The moments on plutonium are the spins alone, without the orbital moment, which opposes the spin and is usually as large or larger. The real moments on plutonium, and their order, may be quite different, or they may vanish. With five 5f electrons plutonium's real moment is about 1 μB at most, and with six it is zero, so a larger spin here doesn't mean a larger real moment.", "Plutonium has no stable isotope, so this crystal is radioactive.", "Whether the band gap is direct is left open, since the calculated cell is nearly 4 copies of a smaller one, whose bands it folds together. r²SCAN puts the filled 5f levels of plutonium too high and the empty ones too low, so the real gap may be much wider than r²SCAN's.", "r²SCAN can choose the wrong magnetic order, or give one to a crystal that really has none."], "caution": "Some of these results are doubtful; see the notes after them.", "structure": {"cell": {"a": 13.077, "b": 7.817, "c": 7.613, "beta": 123.75}, "sites": [["Li", "2a", 0, 0, 0], ["Li", "2b", 0, 0.5, 0], ["Li", "4f", 0.25, 0.25, 0.5], ["Pu", "2c", 0, 0, 0.5], ["Pu", "4e", 0.25, 0.25, 0], ["Ti", "2d", 0, 0.5, 0.5], ["S", "4i", 0.2535, 0, 0.748], ["S", "4i", 0.2602, 0, 0.2673], ["S", "8j", 0.0041, 0.2673, 0.2659]], "relaxed_in": "r²SCAN", "before_relaxation": {"source": "a calculated one from the Alexandria database", "left_out_as_compressed": true, "compared_with": "the relaxed cell, which is over 3% larger"}}, "values": {"formation_energy_eV_per_atom": -1.805, "cohesive_energy_eV_per_atom": 4.58, "band_gap_eV": 0.16, "density_g_per_cm3": 5.46, "volume_Å3_per_atom": 20.22, "magnetic_order": "ferromagnetic", "kind_of_order_is_decided_in_this_method": false, "net_moment_μB_per_formula_unit": 16.0, "dimensions_of_bonding": 3, "is_polar": false, "nearest_neighbours_Å": {"Ti–S": 2.57, "Li–S": 2.68, "Pu–S": 2.76}, "neighbours": {"Li1": "6 S (2 at 2.83 and 4 at 2.89 Å) [LiS₆ octahedron]", "Li2 and Li3": "6 S at 2.68 to 2.70 Å [LiS₆ octahedron, angles 85 to 95°]", "Pu1 and Pu2": "6 S at 2.76 to 2.77 Å [PuS₆ octahedron, angles 82 to 98°]", "Ti": "6 S (4 at 2.57 and 2 at 2.61 Å) [TiS₆ octahedron]", "S1": "3 Li (1 at 2.68 and 2 at 2.70 Å) and 3 Pu at 2.76 Å", "S2 and S3": "1 Ti at 2.57 to 2.61 Å, 3 Li at 2.68 to 2.89 Å and 2 Pu at 2.77 Å"}, "shortest_distances_of_other_pairs_Å": {"Li–Pu": 3.81, "Li–Ti": 3.81, "Li–Li": 3.89, "Pu–Pu": 3.89, "Pu–Ti": 3.89}}, "notes_on_the_results": {"notes": ["The crystal's structure is within 0.1 Å of space group R-3m.", "The crystal's relaxation began in space group R-3m with 16 atoms in the primitive cell, and didn't keep that symmetry.", "Through its 6 S, Li1 shares edges with 6 Li and 6 Pu, and corners with 6 Ti. Through their 6 S, Li2 and Li3 each share edges with 6 Li, 4 Pu and 2 Ti, and corners with 6 Pu. Through its 6 S, each Pu shares edges with 6 Li, 4 Pu and 2 Ti, and corners with 6 Li. Through its 6 S, Ti shares edges with 6 Li and 6 Pu, and corners with 6 Li.", "The formation energy is relative to bcc Li, distorted δ-Pu (not its usual form, antiferromagnetic in r²SCAN, unlike the real metal), ω-Ti (lower in r²SCAN than its usual form) and orthorhombic S₈.", "No energy above the hull was calculated in this method.", "The magnetic order is undecided, since the lowest states are too close to rank with confidence.", "The gap depends on the order: in r²SCAN and on the same k-points, another state, with opposed spins and no net moment, has a gap that is 0.14 eV wider.", "The d and f electrons can settle in several states here, and a plain start needn't reach the lowest. So after a first relaxation and search of the magnetic orders, the DFT code searched for it, on coarse settings and with no symmetry imposed. The r²SCAN structure and order were then found again, starting from that search's orbitals. A lower state may still exist, as in a larger cell. Each search of the orbitals was also tried with a negligible U, of 10⁻⁶ eV, which can change where it ends. The crystal isn't compared with competing phases, since their orbitals weren't searched in that way. The ground state wasn't run with spin–orbit coupling, since such a run can't be started from chosen orbitals here."]}, "run_times": {"relaxation_and_ground_state": ["The learned potential PET-OMat, first guess at the structure, which DFT may not use (16 atoms): 9 s on 4 vCPUs (AMD EPYC).", "r²SCAN single point, 26 runs (spin-polarised): from 49 s (16 atoms, 3×3×3 k-mesh) to 11 min (16 atoms, 4×4×4 k-mesh) on 4 vCPUs (Intel Xeon), summing to 1.7 h.", "r²SCAN single point, 10 runs (spin-polarised): from 27 s to 22 min (both of those: 32 atoms, 64 k-points, light settings) on 16 vCPUs (Intel Xeon), summing to 37 min.", "r²SCAN relaxation, 7 runs (spin-polarised): from 3.6 min (16 atoms, 4×4×4 k-mesh, 9 steps) to 11 min (16 atoms, 9×9×9 k-mesh, 4 steps) on 16 vCPUs, summing to 49 min.", "r²SCAN relaxation, 3 runs (16 atoms, spin-polarised): from 5.8 min (128 k-points, 2 steps) to 13 min (60 k-points, 9 steps) on 4 vCPUs (Intel Xeon), summing to 27 min.", "r²SCAN search for the lowest filling of the orbitals, 6 runs (spin-polarised, light settings): from 25 s (16 atoms, 2×2×2 k-mesh) to 10 min (32 atoms, 4 k-points) on 4 vCPUs (Intel Xeon), summing to 19 min.", "r²SCAN single point with band energies, 2 runs (16 atoms, 128 k-points, spin-polarised): 3.8 min (bands at 22 k-points) and 6.8 min (bands at 135 k-points) on 4 vCPUs (Intel Xeon).", "Together these used 34 vCPU-hours."]}}